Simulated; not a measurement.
{"material": "amorphous C₃₈H₃₁Si₃₁ at 2.325 g/cm³", "nominal_atomic_percent": {"C": 38.0, "H": 31.0, "Si": 31.0}, "how_its_cells_were_made": "Learned potentials (NEPs) cooled 6 melts of about 129 atoms (starting temperature 3400 to 3900 K) at 7.8 to 34 K/ps, at the stated density. Of several coolings of each, the amorphous one of lowest energy was annealed by the learned potential PET-MAD. The amorphous ones were 6 from the NEP fitted to PBEsol. VASP, in r²SCAN+rVV10 without spin, then relaxed each glass's atoms at 0 K. Springs hindered gas molecules from forming while it was hot. The density is an input. So fast a quench leaves far more dangling bonds than a real film has, and the composition may really crystallise or unmix.", "cell": "Number 6 of 6. One cell's values scatter about the glass's.", "atoms_in_the_cell": {"C": 49, "H": 40, "Si": 40}, "structure": {"method": "A learned potential's quench, last relaxed in r²SCAN+rVV10 by our DFT code.", "cubic_cell_side_angstrom": 10.776, "positions_angstrom": {"C": [[8.86, 0.37, 7.1], [9.75, 9.3, 10.25], [2.37, 4.41, 9.44], [8.0, 6.17, 5.01], [10.55, 6.37, 9.83], [8.02, 2.32, 2.57], [8.85, 8.22, 7.57], [4.84, 1.63, 3.38], [8.94, 3.47, 3.09], [10.63, 6.27, 6.57], [8.12, 4.51, 0.41], [3.58, 4.93, 4.58], [2.5, 5.45, 1.59], [4.47, 1.47, 6.35], [1.96, 3.75, 6.36], [2.32, 0.22, 4.64], [9.51, 8.77, 4.8], [6.63, 9.32, 6.09], [7.88, 5.39, 7.9], [6.75, 8.34, 3.35], [4.92, 4.34, 7.51], [3.51, 7.3, 10.03], [3.58, 10.38, 0.35], [2.61, 3.64, 4.85], [4.15, 1.92, 9.18], [10.32, 6.04, 2.38], [4.08, 8.12, 5.13], [5.92, 2.08, 0.57], [5.16, 4.98, 10.33], [1.59, 0.78, 8.18], [3.01, 2.6, 1.16], [1.65, 7.5, 4.14], [6.41, 6.22, 5.34], [6.91, 10.04, 9.09], [10.09, 3.84, 8.73], [5.45, 4.49, 2.48], [5.56, 7.35, 8.16], [9.36, 7.21, 1.96], [2.59, 6.55, 7.29], [10.62, 0.36, 1.82], [1.33, 8.23, 1.18], [4.01, 9.66, 7.82], [9.41, 3.52, 6.04], [6.97, 2.53, 8.17], [8.82, 1.43, 10.29], [0.21, 3.59, 0.67], [1.45, 3.59, 3.78], [1.26, 1.5, 9.51], [6.6, 3.37, 5.06]], "H": [[8.47, 6.79, 1.45], [4.04, 8.13, 1.63], [9.92, 8.42, 7.68], [10.52, 1.36, 2.23], [3.52, 10.61, 1.42], [1.04, 1.19, 7.32], [6.77, 9.41, 3.1], [1.08, 9.09, 1.81], [8.56, 1.38, 2.69], [4.39, 6.86, 2.94], [6.27, 10.21, 5.58], [1.32, 10.49, 8.2], [8.64, 1.14, 6.36], [9.84, 3.0, 3.51], [9.95, 9.58, 4.21], [1.89, 2.73, 6.76], [6.1, 7.42, 0.28], [6.41, 10.03, 10.08], [2.67, 1.62, 1.51], [0.75, 4.4, 4.01], [5.04, 0.6, 6.01], [2.67, 0.06, 10.67], [1.63, 0.4, 3.8], [9.68, 2.51, 5.75], [9.93, 0.43, 7.3], [3.25, 9.44, 2.83], [0.95, 8.73, 6.31], [0.88, 2.67, 3.97], [10.54, 9.69, 9.6], [10.61, 10.43, 2.65], [7.8, 7.53, 10.0], [3.81, 9.52, 6.73], [1.68, 0.26, 5.54], [7.19, 0.75, 4.55], [0.82, 0.31, 1.32], [8.06, 10.3, 1.34], [6.29, 7.81, 2.5], [4.75, 0.61, 3.0], [10.19, 5.82, 3.45], [0.91, 8.35, 8.38]], "Si": [[8.3, 4.25, 4.73], [5.33, 6.84, 9.91], [8.46, 7.67, 3.66], [8.29, 8.73, 9.25], [2.6, 2.59, 10.04], [5.85, 8.0, 4.97], [4.77, 0.96, 10.55], [8.47, 3.62, 7.67], [3.52, 1.77, 4.77], [9.28, 10.71, 0.58], [3.12, 8.52, 0.55], [0.29, 7.78, 5.36], [2.88, 9.11, 4.22], [1.34, 6.78, 2.38], [3.04, 4.73, 7.63], [3.67, 7.78, 8.21], [6.63, 1.95, 3.87], [1.73, 3.75, 1.84], [8.81, 6.53, 6.75], [3.52, 0.74, 7.85], [8.91, 5.29, 9.51], [5.42, 3.4, 9.12], [3.27, 5.53, 10.61], [6.12, 5.82, 7.26], [0.13, 4.4, 6.72], [7.83, 0.9, 8.68], [5.84, 9.18, 7.77], [0.57, 4.68, 9.94], [3.89, 5.49, 2.78], [7.69, 2.42, 0.68], [5.52, 4.77, 4.48], [6.34, 4.78, 0.91], [4.77, 2.73, 1.89], [9.61, 4.44, 1.63], [10.51, 2.31, 9.99], [0.82, 6.9, 8.05], [5.74, 2.85, 6.66], [8.47, 9.46, 6.29], [2.99, 6.69, 5.32], [10.45, 7.83, 0.37]]}}, "density": {"method": "It's an input.", "g_per_cm3": 2.33}, "pressure": {"method": "The static pressure at that density, in r²SCAN+rVV10 by our DFT code.", "known_error": "It was within 1.5 GPa of VASP's in 19 films. It depends on the quench, and isn't a prediction of a deposited film's stress.", "gpa": -4.2}, "thermal_conductivity": {"method": "Calculated by the harmonic theory of Allen and Feldman, in r²SCAN+rVV10 without spin, by our plane-wave PAW DFT code. That relaxed the cell's atoms again at its volume, to 0.003 eV/Å, and found its force constants by perturbation theory, at 500 eV and the k-point (¼, ¼, ¼). They were interpolated to 4×4×4 wavevectors, with the long-ranged forces of the Born charges. A mode's diffusivity sums its couplings to the others by the heat flux, and we gave that sum's delta function a Gaussian's standard deviation of 1.8 meV, which is four spacings of the lower half of the modes. The modes have Bose–Einstein statistics, and the structure is frozen at every temperature. Anharmonicity, the long free paths of sound waves, any electrons' heat and a film's interfaces are left out.", "known_error": "It failed its check, and can read far too low. For 17 films of silicon nitride, silicon and carbon at room temperature, it gave a median 0.7 of the measured value, and 0.4 to 1.0 for eight in ten. It told them apart no better than one constant does. Hydrogenated silicon came out at a third of the measured value, and a bulk diamond-like carbon at under a tenth. Three carbon films read 0.8 to 1.5 at room temperature, and 0.4 to 0.9 at 100 K.", "cautions": ["Some of these results are doubtful; see the notes after them."], "at_300_k_w_per_m_k": 0.981, "along_x_y_and_z_at_300_k_w_per_m_k": [1.12, 0.818, 1.0], "by_temperature_w_per_m_k": {"100 K": 0.396, "150 K": 0.617, "200 K": 0.778, "250 K": 0.895, "300 K": 0.981, "400 K": 1.09, "500 K": 1.16, "600 K": 1.2}, "notes_on_the_results": {"cautions": ["In this cell, halving or doubling the Gaussian changes the value at 100 K by 18%."]}}, "dielectric_response": {"method": "Perturbation theory in r²SCAN+rVV10 by our DFT code, on a shifted 2×2×2 mesh, with the ions' part from the harmonic modes at Γ. One soft mode can dominate that part in a cell.", "known_error": "These weren't checked against measurements, and defect levels in a quenched cell's gap can inflate them. In 16 cells the electronic constant was a median 7% above that of a method in VASP, and the static one 11%.", "electronic_dielectric_constant": 5.72, "static_dielectric_constant": 9.0, "mean_born_charges_e": {"C": -1.98, "H": -0.12, "Si": 2.54}}, "run_times": ["r²SCAN+rVV10 relaxation, perturbation theory with a field and Allen–Feldman sums in our DFT code (129 atoms): 729 s on 16 vCPUs (AMD EPYC)."]}